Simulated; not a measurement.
{"material": "amorphous Sr₀.₆B₀.₄O₀.₇₃N₀.₃₁ on GaSb", "family": "amorphous insulators on silicon, germanium and other cubic channels", "design": {"channel": "GaSb", "host": "Sr", "guest": "B", "share": 0.4, "nitrogen": 0.3}, "what": "one periodic stack of amorphous Sr₀.₆B₀.₄O₀.₇₃N₀.₃₁ and GaSb(001), with two interfaces", "formula": "Ga48Sr51B34N30O69Sb40", "method": "A stack is periodic, with two abrupt interfaces on GaSb(001), and has no native oxide, interlayer, hydrogen or fixed charge. Both of the channel's faces end in Ga. The insulator has just enough extra anions to take the electrons of the faces' cut bonds. The insulator was melted and quenched between the faces by the learned potential PET-MAD, with every mass set to 25 u, under restraints that keep the channel whole, its back bonds free of anions, the anions apart and the film unpolarised. Then r²SCAN relaxed it for up to about eight steps at one k-point, with the channel's inner planes held, and lined up the two sides by the potentials at their atoms. The insulator's edges are medians over 6 cells of the glass alone, which PET-MAD quenched and r²SCAN relaxed. They are from PBE0 with 1/ε∞ of exact exchange, in one snapshot of PET-MAD's zero-point and 300 K vibrations. The channel's edges are HSE06's at r²SCAN's lattice, with the valence edge raised as spin–orbit coupling raises r²SCAN's. The code is our DFT code, but for the channel's lattice and spin–orbit shift and the glass's ε∞, which are VASP's.", "check_against_measurements": {"summary": "This method failed its check, against internal photoemission from one group on 12 channels and photoemission from seven groups on silicon. Between channels, a change in the insulator's conduction edge over the channel's valence edge was 0.68 eV off (root mean square), where 0.5 was allowed and predicting no change gives 0.70. A change of insulator was 0.69 eV off for electrons, against 0.64, and 0.87 for holes, against 0.92. Without silica, both were about twice as far off as predicting no change. Against internal photoemission, the conduction edges of insulators other than silica lay 0.5 eV too low on silicon, on average, and 0.5 eV too high on germanium. Barriers for holes were 0.7 eV too high on average, and Al₂O₃'s and HfO₂'s on silicon 0.9 to 2.3 eV too high. Nine of the alloy channels weren't compared, SiGe among them. The channel's gap, which the barrier for electrons subtracts, is unchecked, as are the density, the permittivity and the bonds.", "properties": {}}, "caveats": ["The potential feels no long-range field, and it sets where the ions near the interface end up, and so the interface's dipole. Melting eight pairs again in r²SCAN moved their mean barriers by up to 0.7 eV, and the standard errors leave that out.", "A stack has a gap if r²SCAN gives it over 0.3 eV at its one k-point. The others are averaged in, and the mean is unsound if they are the majority.", "By our own rule, a cell is partly crystallised if its cations' strongest Bragg peak is over half a perfect crystal's. Glassy ones have 0.15 to 0.4 of it, and some lie between.", "The hybrid's gaps of these glasses can miss those of real films by about 2 eV either way. Silica's is 9.9 eV against a measured 8.9 (Afanas'ev and Stesmans, 2000)."], "this_stack": {"electron_barrier_ev": 1.325, "hole_barrier_ev": 3.052, "r2scan_gap_at_one_k_point_ev": 0.927}, "mean_of_all_stacks": {"electron_barrier_ev": 1.733, "hole_barrier_ev": 2.643, "percent_with_a_gap": 80.0}, "partly_crystallised": false, "strongest_bragg_peak_of_the_cations": 0.093, "mean_atom_of_the_channel_faces": {"bonds_to_insulator_anions": 1.938, "bonds_to_insulator_cations": 0.125, "bonds_along_the_face": 0.0, "share_with_under_four_bonds": 0.125}, "largest_force_left_ev_angstrom": 0.231, "quench_ps": 14.1, "structure_from_learned_potential": {"lattice_angstrom": [[12.272, 0.0, 0.0], [0.0, 12.272, 0.0], [0.0, 0.0, 38.522]], "sites_fractional": [["Ga", 0.0459, 0.0163, 0.4082], ["Ga", 0.2236, 0.212, 0.4042], ["Ga", 0.0442, 0.5384, 0.3991], ["Ga", 0.2456, 0.7386, 0.3903], ["Ga", 0.4379, 0.94, 0.4015], ["Ga", 0.7507, 0.2336, 0.3958], ["Ga", 0.5418, 0.551, 0.397], ["Ga", 0.7381, 0.7525, 0.4043], ["Sb", 0.13, 0.372, 0.3606], ["Sb", 0.3711, 0.1175, 0.363], ["Sb", 0.1226, 0.8802, 0.358], ["Sb", 0.3862, 0.6226, 0.3539], ["Sb", 0.6328, 0.3794, 0.3605], ["Sb", 0.8892, 0.1147, 0.3616], ["Sb", 0.618, 0.8772, 0.3625], ["Sb", 0.8797, 0.634, 0.3636], ["Ga", 0.9992, 0.25, 0.32], ["Ga", 0.2507, 0.9999, 0.3189], ["Ga", 0.9978, 0.7525, 0.3196], ["Ga", 0.2505, 0.4947, 0.3186], ["Ga", 0.5004, 0.2491, 0.3208], ["Ga", 0.7495, 0.0012, 0.321], ["Ga", 0.5063, 0.7562, 0.3177], ["Ga", 0.7596, 0.5061, 0.3203], ["Sb", 0.125, 0.125, 0.2787], ["Sb", 0.375, 0.375, 0.2787], ["Sb", 0.125, 0.625, 0.2787], ["Sb", 0.375, 0.875, 0.2787], ["Sb", 0.625, 0.125, 0.2787], ["Sb", 0.875, 0.375, 0.2787], ["Sb", 0.625, 0.625, 0.2787], ["Sb", 0.875, 0.875, 0.2787], ["Ga", 0.0, 0.0, 0.2389], ["Ga", 0.25, 0.25, 0.2389], ["Ga", 0.0, 0.5, 0.2389], ["Ga", 0.25, 0.75, 0.2389], ["Ga", 0.5, 0.0, 0.2389], ["Ga", 0.75, 0.25, 0.2389], ["Ga", 0.5, 0.5, 0.2389], ["Ga", 0.75, 0.75, 0.2389], ["Sb", 0.125, 0.375, 0.1991], ["Sb", 0.375, 0.125, 0.1991], ["Sb", 0.125, 0.875, 0.1991], ["Sb", 0.375, 0.625, 0.1991], ["Sb", 0.625, 0.375, 0.1991], ["Sb", 0.875, 0.125, 0.1991], ["Sb", 0.625, 0.875, 0.1991], ["Sb", 0.875, 0.625, 0.1991], ["Ga", 0.0, 0.25, 0.1593], ["Ga", 0.25, 0.0, 0.1593], ["Ga", 0.0, 0.75, 0.1593], ["Ga", 0.25, 0.5, 0.1593], ["Ga", 0.5, 0.25, 0.1593], ["Ga", 0.75, 0.0, 0.1593], ["Ga", 0.5, 0.75, 0.1593], ["Ga", 0.75, 0.5, 0.1593], ["Sb", 0.125, 0.125, 0.1195], ["Sb", 0.375, 0.375, 0.1195], ["Sb", 0.125, 0.625, 0.1195], ["Sb", 0.375, 0.875, 0.1195], ["Sb", 0.625, 0.125, 0.1195], ["Sb", 0.875, 0.375, 0.1195], ["Sb", 0.625, 0.625, 0.1195], ["Sb", 0.875, 0.875, 0.1195], ["Ga", 0.0008, 0.9968, 0.0777], ["Ga", 0.2535, 0.2486, 0.0789], ["Ga", 0.0046, 0.497, 0.0788], ["Ga", 0.2483, 0.7553, 0.0787], ["Ga", 0.4936, 0.0021, 0.0796], ["Ga", 0.7554, 0.2444, 0.0803], ["Ga", 0.5048, 0.4978, 0.0786], ["Ga", 0.7595, 0.7399, 0.0794], ["Sb", 0.1346, 0.3791, 0.0387], ["Sb", 0.3634, 0.1166, 0.0384], ["Sb", 0.1327, 0.8821, 0.0353], ["Sb", 0.383, 0.6328, 0.04], ["Sb", 0.6366, 0.3679, 0.0388], ["Sb", 0.8778, 0.1266, 0.0388], ["Sb", 0.6366, 0.8781, 0.0445], ["Sb", 0.8832, 0.6134, 0.0349], ["Ga", 0.0093, 0.2521, 0.9984], ["Ga", 0.2017, 0.0593, 0.9829], ["Ga", 0.0409, 0.7224, 0.9981], ["Ga", 0.2498, 0.5221, 0.9992], ["Ga", 0.5216, 0.2161, 0.0047], ["Ga", 0.7255, 0.0193, 0.0014], ["Ga", 0.5252, 0.7551, 0.0035], ["Ga", 0.8018, 0.4377, 0.9973], ["O", 0.4555, 0.2277, 0.6859], ["N", 0.9611, 0.9493, 0.8863], ["B", 0.0157, 0.3026, 0.5275], ["N", 0.5556, 0.3931, 0.8926], ["B", 0.4965, 0.7249, 0.9432], ["O", 0.4136, 0.2353, 0.8873], ["B", 0.2125, 0.6787, 0.5577], ["O", 0.328, 0.9685, 0.8478], ["B", 0.4781, 0.3425, 0.5136], ["Sr", 0.2423, 0.9543, 0.5726], ["Sr", 0.5121, 0.2924, 0.4398], ["O", 0.7777, 0.9477, 0.964], ["B", 0.0677, 0.4984, 0.7988], ["N", 0.6697, 0.9094, 0.5124], ["Sr", 0.7625, 0.133, 0.7344], ["O", 0.1462, 0.4005, 0.9156], ["O", 0.4746, 0.4865, 0.4348], ["N", 0.7398, 0.0674, 0.5487], ["Sr", 0.6607, 0.9576, 0.6599], ["O", 0.9745, 0.85, 0.5454], ["B", 0.2929, 0.4249, 0.6163], ["B", 0.8847, 0.8734, 0.8869], ["Sr", 0.6572, 0.6228, 0.7289], ["B", 0.6741, 0.0543, 0.576], ["Sr", 0.9068, 0.6691, 0.539], ["Sr", 0.7272, 0.2671, 0.5245], ["N", 0.3411, 0.8255, 0.4166], ["B", 0.1759, 0.1417, 0.8123], ["O", 0.981, 0.9146, 0.4387], ["B", 0.7011, 0.8083, 0.5098], ["Sr", 0.0439, 0.7666, 0.8522], ["Sr", 0.2458, 0.9089, 0.7896], ["O", 0.4768, 0.5267, 0.7314], ["O", 0.2703, 0.9061, 0.722], ["Sr", 0.036, 0.3224, 0.8709], ["Sr", 0.062, 0.1399, 0.7447], ["Sr", 0.2796, 0.8076, 0.9598], ["N", 0.1205, 0.1305, 0.4291], ["O", 0.0369, 0.5711, 0.878], ["B", 0.5512, 0.7615, 0.799], ["Sr", 0.038, 0.4814, 0.6068], ["Sr", 0.9642, 0.4203, 0.7075], ["O", 0.4624, 0.2581, 0.9632], ["B", 0.9638, 0.5561, 0.8519], ["B", 0.3915, 0.831, 0.4494], ["Sr", 0.9346, 0.0426, 0.945], ["Sr", 0.9658, 0.2468, 0.4547], ["N", 0.1278, 0.1558, 0.8431], ["N", 0.2512, 0.333, 0.6048], ["B", 0.6841, 0.0701, 0.825], ["O", 0.1495, 0.5956, 0.5623], ["O", 0.1128, 0.9938, 0.6146], ["B", 0.0703, 0.7703, 0.9296], ["O", 0.4247, 0.0423, 0.5679], ["N", 0.8363, 0.0439, 0.4493], ["Sr", 0.2206, 0.4151, 0.5391], ["Sr", 0.5725, 0.5876, 0.4784], ["O", 0.0289, 0.9336, 0.7987], ["Sr", 0.4732, 0.0528, 0.9444], ["B", 0.5978, 0.4442, 0.5757], ["Sr", 0.7755, 0.7565, 0.9528], ["Sr", 0.8424, 0.6037, 0.6533], ["B", 0.222, 0.6338, 0.825], ["O", 0.0227, 0.6397, 0.487], ["Sr", 0.0203, 0.5233, 0.9403], ["N", 0.0223, 0.4747, 0.4445], ["O", 0.8805, 0.2244, 0.923], ["B", 0.7824, 0.5033, 0.9258], ["Sr", 0.2344, 0.16, 0.487], ["O", 0.5143, 0.0445, 0.694], ["O", 0.166, 0.6272, 0.411], ["O", 0.479, 0.6949, 0.6553], ["Sr", 0.3292, 0.1033, 0.7183], ["Sr", 0.7305, 0.2513, 0.878], ["N", 0.9003, 0.132, 0.6176], ["B", 0.8663, 0.9347, 0.4417], ["O", 0.631, 0.7601, 0.773], ["O", 0.7285, 0.059, 0.8564], ["N", 0.8703, 0.6243, 0.8469], ["O", 0.4499, 0.8026, 0.7913], ["Sr", 0.7687, 0.2797, 0.6326], ["B", 0.3385, 0.661, 0.4877], ["Sr", 0.8563, 0.8207, 0.7087], ["O", 0.925, 0.6375, 0.5982], ["O", 0.8801, 0.9422, 0.6478], ["O", 0.4979, 0.8711, 0.5845], ["Sr", 0.3719, 0.613, 0.7769], ["B", 0.1079, 0.6918, 0.6777], ["N", 0.9103, 0.3516, 0.974], ["N", 0.988, 0.7579, 0.9529], ["O", 0.0266, 0.3663, 0.5563], ["O", 0.4526, 0.9269, 0.4542], ["O", 0.8475, 0.4112, 0.9156], ["O", 0.9278, 0.7945, 0.7695], ["O", 0.3246, 0.4737, 0.9614], ["O", 0.312, 0.279, 0.4377], ["N", 0.391, 0.2935, 0.5252], ["Sr", 0.1083, 0.9433, 0.6783], ["B", 0.8927, 0.0373, 0.633], ["O", 0.9081, 0.2559, 0.7393], ["Sr", 0.0568, 0.6502, 0.7475], ["Sr", 0.2647, 0.2845, 0.946], ["Sr", 0.5877, 0.5907, 0.8784], ["O", 0.8425, 0.5781, 0.7181], ["B", 0.4829, 0.3147, 0.8906], ["N", 0.5983, 0.044, 0.6002], ["B", 0.7497, 0.1129, 0.4572], ["Sr", 0.3904, 0.1383, 0.8307], ["O", 0.1511, 0.6241, 0.9812], ["O", 0.6619, 0.2724, 0.7729], ["O", 0.1561, 0.0163, 0.5213], ["O", 0.9017, 0.4127, 0.6476], ["B", 0.5894, 0.1994, 0.7865], ["Sr", 0.8547, 0.3661, 0.7896], ["O", 0.6101, 0.1039, 0.9877], ["Sr", 0.1061, 0.184, 0.6327], ["O", 0.9219, 0.2437, 0.5194], ["O", 0.2609, 0.7172, 0.7397], ["Sr", 0.0022, 0.8156, 0.6079], ["O", 0.7102, 0.0119, 0.7956], ["N", 0.1534, 0.5727, 0.8022], ["O", 0.3313, 0.5189, 0.6254], ["O", 0.0321, 0.4599, 0.7673], ["O", 0.5756, 0.6693, 0.9648], ["B", 0.5393, 0.1522, 0.6862], ["N", 0.8206, 0.7852, 0.884], ["O", 0.1535, 0.1333, 0.6902], ["N", 0.1555, 0.7784, 0.9083], ["N", 0.3906, 0.7494, 0.4776], ["Sr", 0.7771, 0.7976, 0.8152], ["N", 0.2808, 0.7603, 0.5541], ["N", 0.4426, 0.6857, 0.9142], ["O", 0.5577, 0.5392, 0.5693], ["O", 0.0067, 0.7396, 0.67], ["Sr", 0.9663, 0.0515, 0.5522], ["Sr", 0.3273, 0.595, 0.6857], ["B", 0.0222, 0.5592, 0.466], ["Sr", 0.4494, 0.2345, 0.5873], ["O", 0.2147, 0.7478, 0.8245], ["O", 0.5004, 0.1635, 0.7685], ["N", 0.095, 0.1594, 0.9713], ["O", 0.8716, 0.2599, 0.8382], ["B", 0.9857, 0.8926, 0.7686], ["O", 0.5773, 0.7226, 0.8314], ["B", 0.8783, 0.3213, 0.9392], ["Sr", 0.5291, 0.3398, 0.7292], ["Sr", 0.4369, 0.6806, 0.5935], ["O", 0.9922, 0.4732, 0.8266], ["N", 0.778, 0.6008, 0.907], ["Sr", 0.1831, 0.9983, 0.8887], ["Sr", 0.3869, 0.7879, 0.8581], ["N", 0.2329, 0.1245, 0.7826], ["O", 0.6395, 0.6446, 0.4211], ["O", 0.5657, 0.3826, 0.4989], ["O", 0.9994, 0.9444, 0.7365], ["Sr", 0.084, 0.8556, 0.4932], ["Sr", 0.5197, 0.4542, 0.9584], ["B", 0.5793, 0.7154, 0.6628], ["Sr", 0.5699, 0.9456, 0.7506], ["N", 0.2803, 0.0076, 0.9462], ["Sr", 0.2731, 0.4736, 0.4359], ["N", 0.6363, 0.345, 0.5818], ["O", 0.4753, 0.8278, 0.9615], ["Sr", 0.929, 0.0735, 0.8355], ["Sr", 0.2611, 0.5597, 0.9037], ["O", 0.1028, 0.2937, 0.504], ["O", 0.6478, 0.1865, 0.682], ["O", 0.1124, 0.5805, 0.6848], ["O", 0.7265, 0.9527, 0.7172], ["Sr", 0.4594, 0.8996, 0.5187], ["B", 0.5034, 0.9811, 0.5852], ["B", 0.7016, 0.0206, 0.516], ["N", 0.6802, 0.7355, 0.6716], ["O", 0.7191, 0.7061, 0.5089], ["B", 0.8268, 0.6654, 0.8797], ["O", 0.7974, 0.8448, 0.4371], ["O", 0.6045, 0.1584, 0.8209], ["N", 0.202, 0.764, 0.6811], ["N", 0.7201, 0.2188, 0.4421], ["O", 0.3047, 0.5661, 0.4952], ["B", 0.2475, 0.7978, 0.7143], ["O", 0.3142, 0.593, 0.8416], ["O", 0.686, 0.0963, 0.4895], ["O", 0.7287, 0.4912, 0.9572]]}, "structure_after_r2scan": {"lattice_angstrom": [[12.272, 0.0, 0.0], [0.0, 12.272, 0.0], [0.0, 0.0, 38.522]], "sites_fractional": [["Ga", 0.0335, 0.0167, 0.4058], ["Ga", 0.2129, 0.2104, 0.4042], ["Ga", 0.0359, 0.5351, 0.3977], ["Ga", 0.2407, 0.7329, 0.3891], ["Ga", 0.429, 0.9375, 0.4019], ["Ga", 0.7408, 0.2332, 0.3952], ["Ga", 0.5358, 0.547, 0.3968], ["Ga", 0.7256, 0.7496, 0.4055], ["Sb", 0.1244, 0.371, 0.36], ["Sb", 0.3644, 0.1149, 0.3638], ["Sb", 0.1202, 0.8786, 0.3581], ["Sb", 0.3835, 0.6202, 0.3532], ["Sb", 0.6304, 0.3812, 0.3593], ["Sb", 0.8822, 0.1144, 0.3611], ["Sb", 0.6096, 0.8759, 0.3633], ["Sb", 0.874, 0.6369, 0.3642], ["Ga", 0.9959, 0.248, 0.3194], ["Ga", 0.2481, 0.997, 0.3185], ["Ga", 0.9958, 0.7516, 0.3195], ["Ga", 0.2482, 0.4921, 0.3182], ["Ga", 0.497, 0.2468, 0.321], ["Ga", 0.7444, 0.9972, 0.3209], ["Ga", 0.5041, 0.7546, 0.3174], ["Ga", 0.7605, 0.5075, 0.3199], ["Sb", 0.125, 0.125, 0.2787], ["Sb", 0.375, 0.375, 0.2787], ["Sb", 0.125, 0.625, 0.2787], ["Sb", 0.375, 0.875, 0.2787], ["Sb", 0.625, 0.125, 0.2787], ["Sb", 0.875, 0.375, 0.2787], ["Sb", 0.625, 0.625, 0.2787], ["Sb", 0.875, 0.875, 0.2787], ["Ga", 0.0, 0.0, 0.2389], ["Ga", 0.25, 0.25, 0.2389], ["Ga", 0.0, 0.5, 0.2389], ["Ga", 0.25, 0.75, 0.2389], ["Ga", 0.5, 0.0, 0.2389], ["Ga", 0.75, 0.25, 0.2389], ["Ga", 0.5, 0.5, 0.2389], ["Ga", 0.75, 0.75, 0.2389], ["Sb", 0.125, 0.375, 0.1991], ["Sb", 0.375, 0.125, 0.1991], ["Sb", 0.125, 0.875, 0.1991], ["Sb", 0.375, 0.625, 0.1991], ["Sb", 0.625, 0.375, 0.1991], ["Sb", 0.875, 0.125, 0.1991], ["Sb", 0.625, 0.875, 0.1991], ["Sb", 0.875, 0.625, 0.1991], ["Ga", 0.0, 0.25, 0.1593], ["Ga", 0.25, 0.0, 0.1593], ["Ga", 0.0, 0.75, 0.1593], ["Ga", 0.25, 0.5, 0.1593], ["Ga", 0.5, 0.25, 0.1593], ["Ga", 0.75, 0.0, 0.1593], ["Ga", 0.5, 0.75, 0.1593], ["Ga", 0.75, 0.5, 0.1593], ["Sb", 0.125, 0.125, 0.1195], ["Sb", 0.375, 0.375, 0.1195], ["Sb", 0.125, 0.625, 0.1195], ["Sb", 0.375, 0.875, 0.1195], ["Sb", 0.625, 0.125, 0.1195], ["Sb", 0.875, 0.375, 0.1195], ["Sb", 0.625, 0.625, 0.1195], ["Sb", 0.875, 0.875, 0.1195], ["Ga", 0.9972, 0.0001, 0.0774], ["Ga", 0.2524, 0.2492, 0.0784], ["Ga", 0.0027, 0.4989, 0.0788], ["Ga", 0.2457, 0.7595, 0.0787], ["Ga", 0.4925, 0.0028, 0.0792], ["Ga", 0.7516, 0.2472, 0.08], ["Ga", 0.5044, 0.4987, 0.0786], ["Ga", 0.756, 0.7433, 0.0788], ["Sb", 0.1306, 0.3795, 0.0384], ["Sb", 0.3586, 0.1131, 0.0375], ["Sb", 0.1294, 0.8872, 0.0349], ["Sb", 0.3815, 0.6367, 0.0408], ["Sb", 0.6315, 0.3685, 0.0376], ["Sb", 0.8712, 0.1282, 0.0381], ["Sb", 0.6334, 0.881, 0.0424], ["Sb", 0.8774, 0.6137, 0.035], ["Ga", 0.0011, 0.2537, 0.9981], ["Ga", 0.1933, 0.0566, 0.9802], ["Ga", 0.0322, 0.726, 0.0002], ["Ga", 0.2441, 0.5312, 0.0008], ["Ga", 0.5126, 0.219, 0.0033], ["Ga", 0.7169, 0.0259, 0.9987], ["Ga", 0.5173, 0.758, 0.0022], ["Ga", 0.797, 0.4408, 0.9964], ["O", 0.4216, 0.2316, 0.6778], ["N", 0.9656, 0.9519, 0.8828], ["B", 0.9828, 0.3125, 0.5243], ["N", 0.5282, 0.4052, 0.8909], ["B", 0.4908, 0.7283, 0.941], ["O", 0.4715, 0.2002, 0.8853], ["B", 0.2028, 0.6819, 0.5571], ["O", 0.3221, 0.9716, 0.8428], ["B", 0.4398, 0.3274, 0.5124], ["Sr", 0.2085, 0.9462, 0.5706], ["Sr", 0.4971, 0.2865, 0.4348], ["O", 0.7713, 0.9584, 0.9608], ["B", 0.0407, 0.5081, 0.795], ["N", 0.6452, 0.9028, 0.5121], ["Sr", 0.7476, 0.1298, 0.7245], ["O", 0.147, 0.405, 0.9119], ["O", 0.4643, 0.4808, 0.4335], ["N", 0.7125, 0.0661, 0.5456], ["Sr", 0.6136, 0.9391, 0.6509], ["O", 0.949, 0.8461, 0.5406], ["B", 0.2595, 0.4329, 0.6136], ["B", 0.8862, 0.8788, 0.885], ["Sr", 0.6415, 0.6128, 0.731], ["B", 0.6462, 0.0623, 0.573], ["Sr", 0.8871, 0.6596, 0.535], ["Sr", 0.6954, 0.2627, 0.5196], ["N", 0.3345, 0.8205, 0.416], ["B", 0.1763, 0.154, 0.8072], ["O", 0.9647, 0.9142, 0.4354], ["B", 0.6809, 0.8036, 0.5076], ["Sr", 0.0319, 0.7449, 0.8547], ["Sr", 0.2264, 0.9156, 0.786], ["O", 0.4547, 0.5276, 0.7286], ["O", 0.2366, 0.9097, 0.7179], ["Sr", 0.0309, 0.3401, 0.8659], ["Sr", 0.0442, 0.1405, 0.7425], ["Sr", 0.2702, 0.8057, 0.9578], ["N", 0.1082, 0.1284, 0.4285], ["O", 0.9963, 0.5494, 0.874], ["B", 0.5391, 0.7651, 0.7937], ["Sr", 0.008, 0.4846, 0.6031], ["Sr", 0.9471, 0.4207, 0.7041], ["O", 0.447, 0.2636, 0.9626], ["B", 0.9245, 0.553, 0.8471], ["B", 0.3826, 0.8236, 0.449], ["Sr", 0.9336, 0.0453, 0.9437], ["Sr", 0.9505, 0.2429, 0.4525], ["N", 0.1307, 0.1678, 0.8386], ["N", 0.2005, 0.3497, 0.6031], ["B", 0.683, 0.0713, 0.8134], ["O", 0.1335, 0.6047, 0.5625], ["O", 0.0748, 0.9947, 0.6107], ["B", 0.0608, 0.7588, 0.9308], ["O", 0.3917, 0.0309, 0.5685], ["N", 0.8241, 0.0449, 0.4498], ["Sr", 0.1905, 0.4202, 0.5357], ["Sr", 0.5541, 0.5784, 0.4791], ["O", 0.0171, 0.97, 0.7849], ["Sr", 0.4625, 0.0651, 0.9409], ["B", 0.5689, 0.4447, 0.5686], ["Sr", 0.768, 0.7645, 0.9526], ["Sr", 0.8222, 0.6046, 0.6525], ["B", 0.2013, 0.6425, 0.8217], ["O", 0.011, 0.6372, 0.4851], ["Sr", 0.0204, 0.5286, 0.9371], ["N", 0.0144, 0.4696, 0.4434], ["O", 0.8709, 0.2271, 0.9213], ["B", 0.7751, 0.5081, 0.9256], ["Sr", 0.2154, 0.157, 0.4868], ["O", 0.4842, 0.05, 0.6859], ["O", 0.1559, 0.6252, 0.4101], ["O", 0.448, 0.6951, 0.6551], ["Sr", 0.3005, 0.1046, 0.7114], ["Sr", 0.7239, 0.23, 0.8749], ["N", 0.8673, 0.1426, 0.6135], ["B", 0.8514, 0.9356, 0.441], ["O", 0.622, 0.7689, 0.7689], ["O", 0.7325, 0.0397, 0.8429], ["N", 0.8387, 0.6311, 0.8447], ["O", 0.4359, 0.7998, 0.7848], ["Sr", 0.7325, 0.2863, 0.6288], ["B", 0.3228, 0.6546, 0.4865], ["Sr", 0.8171, 0.8219, 0.7072], ["O", 0.894, 0.6404, 0.5956], ["O", 0.8234, 0.9461, 0.6357], ["O", 0.4868, 0.875, 0.5912], ["Sr", 0.3477, 0.6199, 0.7723], ["B", 0.073, 0.698, 0.6726], ["N", 0.9041, 0.3531, 0.9725], ["N", 0.9803, 0.767, 0.9546], ["O", 0.9867, 0.3978, 0.5472], ["O", 0.4392, 0.921, 0.4557], ["O", 0.8386, 0.4155, 0.9151], ["O", 0.9079, 0.817, 0.7666], ["O", 0.3168, 0.4855, 0.9619], ["O", 0.2978, 0.2774, 0.4386], ["N", 0.3539, 0.2865, 0.5276], ["Sr", 0.0746, 0.9469, 0.6739], ["B", 0.8459, 0.0446, 0.625], ["O", 0.8925, 0.2563, 0.7349], ["Sr", 0.0199, 0.6589, 0.7442], ["Sr", 0.2477, 0.2981, 0.9518], ["Sr", 0.5867, 0.5945, 0.8746], ["O", 0.8317, 0.5847, 0.7181], ["B", 0.4939, 0.3038, 0.8893], ["N", 0.568, 0.0613, 0.5969], ["B", 0.7321, 0.1093, 0.4562], ["Sr", 0.3935, 0.1387, 0.8259], ["O", 0.1403, 0.6278, 0.9839], ["O", 0.6489, 0.2851, 0.7653], ["O", 0.1303, 0.0086, 0.5184], ["O", 0.8724, 0.4135, 0.6454], ["B", 0.5854, 0.2073, 0.7804], ["Sr", 0.8361, 0.357, 0.7852], ["O", 0.602, 0.1105, 0.9845], ["Sr", 0.0688, 0.1877, 0.629], ["O", 0.89, 0.2523, 0.5167], ["O", 0.2298, 0.7207, 0.7357], ["Sr", 0.9545, 0.8231, 0.6035], ["O", 0.6947, 0.0215, 0.7819], ["N", 0.1196, 0.5865, 0.8029], ["O", 0.3161, 0.518, 0.6223], ["O", 0.0225, 0.4663, 0.7624], ["O", 0.5668, 0.6716, 0.9635], ["B", 0.508, 0.1586, 0.6795], ["N", 0.8194, 0.7922, 0.884], ["O", 0.1251, 0.1358, 0.6855], ["N", 0.1432, 0.7407, 0.9089], ["N", 0.3822, 0.7386, 0.4765], ["Sr", 0.7579, 0.8193, 0.8152], ["N", 0.2777, 0.7579, 0.5528], ["N", 0.4431, 0.692, 0.9105], ["O", 0.5355, 0.5401, 0.5589], ["O", 0.9723, 0.7507, 0.6669], ["Sr", 0.941, 0.0508, 0.5442], ["Sr", 0.2928, 0.5967, 0.6821], ["B", 0.0123, 0.5553, 0.4645], ["Sr", 0.421, 0.2313, 0.5878], ["O", 0.1981, 0.7571, 0.8223], ["O", 0.4936, 0.1666, 0.7651], ["N", 0.0896, 0.1622, 0.9709], ["O", 0.8643, 0.2585, 0.8361], ["B", 0.9582, 0.9165, 0.7599], ["O", 0.5639, 0.7303, 0.8268], ["B", 0.8697, 0.3247, 0.9376], ["Sr", 0.5021, 0.3381, 0.7234], ["Sr", 0.4261, 0.6781, 0.5921], ["O", 0.9526, 0.4824, 0.8186], ["N", 0.7702, 0.6086, 0.9078], ["Sr", 0.1794, 0.0093, 0.8841], ["Sr", 0.3781, 0.7893, 0.8534], ["N", 0.2293, 0.1324, 0.7771], ["O", 0.6304, 0.6396, 0.4222], ["O", 0.5264, 0.3622, 0.496], ["O", 0.9503, 0.9624, 0.7267], ["Sr", 0.0596, 0.8489, 0.488], ["Sr", 0.5127, 0.4595, 0.9575], ["B", 0.5489, 0.7022, 0.6641], ["Sr", 0.5452, 0.9503, 0.7443], ["N", 0.2686, 0.0051, 0.9425], ["Sr", 0.2643, 0.4718, 0.4334], ["N", 0.6013, 0.346, 0.5778], ["O", 0.4642, 0.8282, 0.9602], ["Sr", 0.9359, 0.079, 0.8322], ["Sr", 0.2771, 0.5529, 0.9009], ["O", 0.077, 0.2823, 0.5061], ["O", 0.6142, 0.2013, 0.6789], ["O", 0.0755, 0.5851, 0.6764], ["O", 0.689, 0.954, 0.7064], ["Sr", 0.4353, 0.89, 0.5189], ["B", 0.4783, 0.9839, 0.586], ["B", 0.6763, 0.0144, 0.5134], ["N", 0.6511, 0.716, 0.6726], ["O", 0.7007, 0.7014, 0.5067], ["B", 0.8132, 0.6722, 0.8794], ["O", 0.7812, 0.846, 0.4381], ["O", 0.6134, 0.1671, 0.8145], ["N", 0.1684, 0.7668, 0.6774], ["N", 0.7036, 0.2156, 0.4411], ["O", 0.2843, 0.5612, 0.4938], ["B", 0.2146, 0.801, 0.7103], ["O", 0.2956, 0.597, 0.8358], ["O", 0.6616, 0.0871, 0.4861], ["O", 0.7206, 0.494, 0.9569]]}, "definitions": "The barrier for holes is the channel's valence edge less the insulator's, and that for electrons is the insulator's conduction edge less the channel's. By our own rule, the glass's valence edge passes over one filled level for every 20 anions, which in oxides usually puts it 0.2 to 0.7 eV under the highest, and with nitrogen can put it further. Its conduction edge passes over up to as many empty levels that are spread over fewer than ten atoms.", "run_times": ["r²SCAN and HSE06 on the channel's crystal in our DFT code (8 atoms): 64 s on 16 vCPUs (AMD EPYC).", "melt, quench and vibrations of the glass with PET-MAD, 6 runs (117 atoms): 957 to 3,078 s each on 4 vCPUs (AMD EPYC, Intel Xeon).", "r²SCAN relaxation of the glass in our DFT code, 6 runs (117 atoms): 251 to 1,300 s each on 16 vCPUs (AMD EPYC, Intel Xeon).", "levels of the glass in our DFT code, once with HSE06 and twice with dielectric-dependent PBE0, 6 runs (117 atoms): 230 to 487 s each on 16 vCPUs (AMD EPYC, Intel Xeon).", "melt and quench of the insulator on the channel with PET-MAD, 10 runs (272 atoms): 615 to 1,948 s each on 16 vCPUs (AMD EPYC, Intel Xeon).", "r²SCAN relaxation of the stack in our DFT code, 10 runs (272 atoms): 519 to 1,166 s each on 16 vCPUs (AMD EPYC, Intel Xeon)."]}